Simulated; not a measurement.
{"formula": "WSi2", "space_group": "I4/mmm", "property": "the elastic constants, and the bulk, shear and Young's moduli, in HSE06", "method": {"name": "small strains in HSE06, starting from the crystal as relaxed in HSE06", "program": "dft", "run_in": "HSE06", "as_run": ["The DFT code strained the relaxed crystal in HSE06. Its stresses are corrected for a coarse k-mesh by runs of r²SCAN. r²SCAN has next to no gap there, so that correction is rough."], "in_general": "The crystal is relaxed in HSE06, with D3 dispersion if its ground state is in HSE06+D3 or has layers, chains or molecules, and strained slightly along each independent direction, in its magnetic order. Each cell's atoms are relaxed on a coarse k-mesh, and r²SCAN's change of stress on a fine one corrects for that, except in magnetic, correlated or nearly gapless insulators. The moduli are Hill's means at 0 K. The DFT code relaxes the crystal and each strained cell's atoms, and gives the stresses. Our own scripts combine them and fit the constants."}, "caution": "Some of these results are doubtful; see the notes after them.", "structure": {"cell": {"a": 3.206, "c": 7.799}, "sites": [["W", "2a", 0, 0, 0], ["Si", "4e", 0, 0, 0.3351]], "relaxed_in": "HSE06", "starting_structure": "a measured one from the Crystallography Open Database"}, "values": {"bulk_modulus_in_HSE06_in_GPa": 243, "shear_modulus_in_HSE06_in_GPa": 216, "Young's_modulus_in_HSE06_in_GPa": 499}, "notes_on_the_results": {"notes": ["The DFT code strained the relaxed crystal in HSE06. Its stresses are corrected for a coarse k-mesh by runs of r²SCAN. r²SCAN has next to no gap there, so that correction is rough.", "Elastic constants in GPa (atoms relaxed under strains of about 2%, x along a and y in the plane of a and b): C₁₁ = 472, C₁₂ = 125, C₁₃ = 99.6, C₃₃ = 599, C₄₄ = 229, C₆₆ = 223.", "A polycrystal, by Hill's mean: bulk modulus 243 GPa, shear modulus 216 GPa, Young's modulus 499 GPa, Poisson's ratio 0.16.", "With 864 k-points on the coarse mesh in place of 512, the bulk and shear moduli are 243 and 216 GPa, and single strains' stiffnesses move by up to 1%.", "Held at the hybrid's lattice and not its own, and with its atoms relaxed, r²SCAN gives a bulk modulus of 239 GPa and a shear modulus of 211 GPa."], "on_the_method": {"caveats": ["With 864 k-points on the coarse mesh in place of 512, the bulk and shear moduli are 243 and 216 GPa, and single strains' stiffnesses move by up to 1%."]}}, "run_times": {"this_calculation": ["r²SCAN relaxation in a fixed cell for the elastic constants, 5 runs (3 atoms, 23×23×23 k-mesh, 3 steps): 16 to 53 s each on 16 vCPUs, summing to 2.4 min.", "HSE06 relaxation in a fixed cell for the elastic constants, 4 runs (3 atoms, 512 k-points): from 32 s (3 steps) to 15 min (2 steps) on 16 vCPUs (AMD EPYC), summing to 19 min.", "r²SCAN single point for the elastic constants, 8 runs (3 atoms): from 3 s to 5 s (both of those: 512 k-points) on 4 vCPUs (AMD EPYC), summing to 30 s.", "r²SCAN single point for the elastic constants, 4 runs (3 atoms, 23×23×23 k-mesh): 6 to 10 s each on 16 vCPUs (AMD EPYC), summing to 34 s.", "HSE06 single point for the elastic constants, 4 runs (3 atoms, 864 k-points): 23 to 71 s each on 16 vCPUs, summing to 2.9 min.", "Together these used 6.6 vCPU-hours."]}}